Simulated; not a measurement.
{"formula": "Cs2KAuF6", "space_group": "Fm-3m", "property": "magnetic ground state among collinear orders", "method": {"name": "r²SCAN", "program": "dft", "known_error": "On insulators without a U in our tests, it told rightly whether a magnet has a net moment or is an antiferromagnet in 124 of 135, missed measured ordered moments by 0.4 μB on average, and gave an order to 9 of 22 that really have none. Its competing phases and elements may have used any of our builds. Put on one zero, their energies agreed within 0.13 meV per atom in nine of ten, but about one magnetic run in fifty ended in another state."}, "notes": ["The moments are spins alone, and a site's is that within a sphere whose radius is about 0.4 of its atom's shortest bond.", "The values with spin–orbit coupling rest on a further run, with no atom moved and the spins started along c. All the others leave it out."], "caution": "Some of these results are doubtful; see the notes after them.", "values": {"magnetic_order": "antiferromagnetic", "kind_of_order_is_decided_in_this_method": true, "net_moment_μB_per_formula_unit": 0.0, "site_moments_μB": {"Au": [1.02, -1.02], "F": [0.14, -0.14]}, "with_spin_orbit": {"sizes_of_spin_moments_μB": {"Au": 1.0}}, "without_it_on_the_same_k_points": {"sizes_of_spin_moments_μB": {"Au": 1.02}}, "list_of_orders": [{"order": "the ground state's order (spins opposed in half of the Au–Au pairs at 6.56 Å)", "energy_meV_per_magnetic_atom": -2.4}, {"order": "spins opposed in 2/3 of the Au–Au pairs at 6.56 Å", "energy_meV_per_magnetic_atom": -0.3}, {"order": "parallel spins", "energy_meV_per_magnetic_atom": 0}, {"order": "no moments", "energy_meV_per_magnetic_atom": 759}]}, "structure": {"cell": {"a": 9.276}, "sites": [["Cs", "8c", 0.25, 0.25, 0.25], ["K", "4a", 0, 0, 0], ["Au", "4b", 0.5, 0.5, 0.5], ["F", "24e", 0.2717, 0, 0]], "relaxed_in": "r²SCAN", "starting_structure": "a calculated one from the Materials Project"}, "ground_state": {"method": "r²SCAN", "program": "dft", "energy_above_hull_meV_per_atom": 25}, "notes_on_the_results": {"notes": ["By their coarse meshes of k-points, the list's energies can be several meV off.", "Spins are opposed in half of the Au–Au pairs at 6.56 Å and in all at 9.28 Å. The spins form alternating (111) layers, 5.4 Å apart. With its spins parallel, the net moment is 2.00 μB per formula unit, which counts the spin outside the spheres too.", "This is the lowest state found from four collinear starts. The list's distances and energies, per Au, are from rougher runs with fewer k-points, on the structure relaxed from parallel spins. With the full k-points, and relaxed only where that promised a gain, this state lies 2.4 meV per Au below parallel spins. Relaxing this order promised next to no gain, so its structure is the one to which the parallel start relaxed. In the list, the state at +759 is a metal.", "Without a U, the gap in r²SCAN of a compound with moments on an open d shell can be several times too narrow."]}}